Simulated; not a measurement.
{"formula": "Ca3Co2O6", "space_group": "C2/c", "property": "effective masses", "method": {"name": "r²SCAN+U without spin–orbit coupling or phonons, as the bare bands' conductivity masses, averaged over each edge's carriers at 300 K", "program": "The DFT code and BoltzTraP2 26.3.1"}, "notes": ["A carrier's mass is the harmonic mean over directions.", "The distance to the next band is the least at one k-point, among the states within 0.1 eV of the edge.", "The moments are held in their order, which a real crystal may have lost at 300 K. Another order, even of nearly the same energy, can halve or double a heavy mass.", "Values are capped at 50 mₑ. A heavier mass is only rough, and the interpolation's noise can make it far too light.", "These masses can depend strongly on the U, and with the same U two codes differed by a quarter in one of our tests. Real carriers in such a crystal may hop as small polarons, which are left out.", "The remaining notes are on the crystal's structure and ground state.", "In our tests on oxides, the gap in r²SCAN with a U missed measured ones by 0.5 eV on average, and was about as often too wide as too narrow.", "r²SCAN+U can choose the wrong magnetic order, or give one to a crystal that really has none.", "With a U, an order of the d orbitals can distort a crystal far more than it really does."], "caution": "Some of these results are doubtful; see the notes after them.", "structure": {"cell": {"a": 8.659, "b": 9.025, "c": 6.297, "beta": 93.5}, "sites": [["Ca", "4e", 0, 0.1214, 0.25], ["Ca", "8f", 0.1809, 0.4363, 0.3822], ["Co", "4c", 0.25, 0.25, 0], ["Co", "4e", 0, 0.7567, 0.25], ["O", "8f", 0.0617, 0.3507, 0.0436], ["O", "8f", 0.1235, 0.085, 0.9117], ["O", "8f", 0.219, 0.3132, 0.7107]], "relaxed_in": "r²SCAN+U (U = 2.3 eV on Co)", "starting_structure": "a calculated one from the Materials Project"}, "values": {"electron_mass_mₑ": "over 50", "electron_masses_by_direction_mₑ": {"at 8° from [10−1]": 28, "at 26° from [101]": "over 50", "along b": "over 50"}, "electron_density_of_states_mass_mₑ": 23, "effective_density_of_conduction_states_at_300_K_per_cm3": 2.8e+21, "distance_to_the_next_conduction_band_of_its_spin_eV": 0.0, "hole_mass_mₑ": 4.7, "hole_masses_by_direction_mₑ": {"at 5° from [101]": 2.7, "at 13° from [10−1]": 4.2, "along b": 30}, "hole_density_of_states_mass_mₑ": 7.0, "effective_density_of_valence_states_at_300_K_per_cm3": 4.7e+20, "distance_to_the_next_valence_band_of_its_spin_eV": 0.0}, "ground_state": {"method": "r²SCAN+U", "program": "dft", "energy_above_hull_meV_per_atom": 30, "magnetic_order": "antiferromagnetic", "kind_of_order_is_decided_in_this_method": false}, "notes_on_the_results": {"notes": ["Electrons: 27.9 mₑ at 8° from [10−1], 72 at 26° from [101] and 1500 along b, with a harmonic mean of 60. Their density-of-states mass, with all bands and valleys, is 23.0 mₑ. At the edge's own wavevector, the next band of its spin lies 0.06 eV higher. Among the states within 0.1 eV of the edge, that vertical distance falls to zero.", "The gap of these bands, 1.50 eV, is well under HSE06's, 2.67, but HSE06 can overstate the gaps of such compounds, so either may be the nearer.", "The magnetic cell is twice as large as the crystal's primitive cell. That folds the bands, so the next band can be the same one, brought from another wavevector.", "The remaining notes are on the crystal's structure and ground state.", "The crystal's relaxation began in space group R-3c with 22 atoms in the primitive cell, and didn't keep that symmetry."], "on_the_method": {"known_error": "We have no test on magnets or on bands as narrow as its electrons' and holes', whose masses depend strongly on the functional and the U, and whose real carriers often hop as small polarons."}}, "run_times": {"this_property": ["r²SCAN+U single point with band energies, 9 runs (44 atoms, 72 k-points, spin-polarised): from 50 s (bands at 1 k-point) to 2.9 min (bands at 160 k-points) on 16 vCPUs (AMD EPYC), summing to 21 min.", "BoltzTraP2, band interpolation and Boltzmann transport (44 atoms, 28 bands, 503 irreducible k-points): 7 s on 4 vCPUs (AMD EPYC).", "Together these used 5.5 vCPU-hours."]}}